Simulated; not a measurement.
{"material": "amorphous SiO₂/largely crystalline HfO₂ with an oxide layer of 75% W and 25% Ce", "family": "dipole layers between amorphous silica and largely crystalline hafnia", "design": {"dopant": "W", "codopant": "Ce", "share": 25}, "added_cations_1e14_per_cm2": {"Ce": 1.81, "W": 5.44}, "method": "Learned potentials made this structure. NEP89 quenched the two films, and PET-MAD relaxed them, and then, with every mass set to 25 u, melted the middle of the stack at 5000 K, held it at 3200 K for 4.5 ps, cooled it to 1400 K in 9 ps and then to 100 K, and relaxed it. r²SCAN at 500 eV (PAW, Γ point, dipole correction) then relaxed it for up to 12 steps, towards 0.12 eV/Å. Atoms tagged 0 stayed where the potentials put them, and those tagged 2 moved as one body. The undoped stacks' and crystalline oxides' values were calculated beforehand in the DFT code, with the same PAW files. A threshold shift is the vacuum step of a blank, which is the same stack with a layer of HfO₂, less this stack's.", "check_against_measurements": "This method missed its check: for six elements, differences between mean shifts were 0.32 V off, where 0.25 was allowed and predicting no change gives 0.44. That supports a large change's direction, and not its size. The other quantities are unchecked. No measured shift was compared for Ce. No measured shift was compared for W.", "limits": "There is no silicon channel, gate metal or fixed charge, and the layer was put at the interface by hand. The potentials have no explicit long-range electrostatics. PET-MAD's energies favour large dipoles more than r²SCAN's do, so it probably exaggerates differences between layers. The slab's free faces can set its gap. The melt's height is fixed by an assumed volume for each oxide, which the added thickness mostly repeats.", "note": "This is one small glass. Its step scatters from glass to glass by 0.6 to 1.2 V, depending on the layer, so only the mean of many is a prediction. A state's shares are as the DFT code divides it among the atoms, and another division would give other shares.", "zero_of_the_shifts": "The blank only adds HfO₂ to HfO₂, which should shift nothing, yet its vacuum step lies 0.26 ± 0.05 V from that of the stack with no layer, for an unknown cause. So the zero of these shifts is unsure by about that much, and those from the blank were mostly more negative than the measured ones.", "threshold_shift_of_all_cells_V": {"mean": -0.38, "standard_error": 0.066, "cells": 123, "mean_from_the_stack_with_no_layer": -0.108}, "left_out_of_the_mean_because": "the gap was under 0.2 eV", "r2SCAN": {"vacuum_step_hafnia_less_silica_eV": -2.017, "slab_gap_eV": 0.13, "highest_filled_state_shares": {"O": 0.95, "Si": 0.04, "Hf": 0.0, "Ce": 0.0, "W": 0.0}, "lowest_empty_state_shares": {"O": 0.04, "Si": 0.0, "Hf": 0.0, "Ce": 0.95, "W": 0.0}, "threshold_shift_V": 1.067, "largest_force_left_eV_per_angstrom": 0.094, "dopants": {"Ce": {"effective_coordination_number": 4.22, "oxygen_bond_angstrom": 2.226, "share_of_its_oxygens_on_Si": 0.3, "share_of_its_oxygens_on_Hf": 0.2}, "W": {"effective_coordination_number": 4.78, "oxygen_bond_angstrom": 1.85, "share_of_its_oxygens_on_Si": 0.1, "share_of_its_oxygens_on_Hf": 0.63}}, "Si_O_Si_bridges": 47, "oxygens_on_one_Si": 4, "O_O_bonds": 0}, "structure_from_the_learned_potentials": {"cell_angstrom": [10.5, 10.5, 30.0], "elements": "O O O O Si O O Si O O O Si O O Si O O Si O O O O O O O O O O Si O Si O Si O O Si O Si O O O O Si O Si O O Si O O Si Si Si O O Si O O O O O Si Si O Si Si O Si Si Si O O O O O O O O O O Hf Hf Hf Hf Hf O Hf O O Hf Hf O O O O O O O O Hf O O O Hf Hf O Hf O O Hf Hf O Hf O O Hf O O O O O O Hf O O Hf Hf Hf O O Hf Hf Hf O Hf O O O O O O O O O O Ce O O O O W O O W W W W O W O O O O O Ce O O O O O O O O O", "tags": "010000101011000010001100101101100111011101101010101010001111111000110110212121212221211122121222221122121221111222212111122112112111222211111221111111111111111111111111111111", "positions_angstrom": [[1.927, 1.31, 7.453], [6.692, 7.558, 15.58], [3.949, 4.829, 5.682], [0.362, 1.265, 5.332], [1.901, 1.433, 5.821], [4.692, 8.739, 5.198], [6.725, 5.495, 9.691], [2.369, 4.428, 5.812], [0.319, 2.416, 12.369], [0.579, 6.617, 7.256], [10.439, 6.401, 11.795], [5.833, 5.132, 11.04], [9.398, 4.539, 7.033], [5.057, 4.369, 7.883], [8.849, 8.543, 5.878], [2.846, 0.21, 5.306], [0.078, 8.837, 11.598], [0.757, 1.27, 8.57], [10.086, 7.746, 5.157], [2.122, 8.178, 5.677], [8.962, 1.253, 11.244], [9.273, 4.066, 11.197], [7.41, 8.107, 5.245], [7.438, 3.297, 8.259], [4.49, 0.611, 12.217], [5.612, 6.641, 6.492], [4.855, 7.81, 9.152], [2.569, 7.964, 10.453], [5.364, 5.053, 6.452], [1.432, 4.403, 11.26], [2.887, 0.733, 12.362], [6.166, 9.104, 7.316], [8.04, 3.655, 6.781], [2.686, 2.134, 11.545], [10.494, 5.288, 9.306], [9.318, 8.415, 9.022], [9.86, 1.13, 7.765], [9.201, 2.633, 12.009], [2.193, 9.985, 11.721], [0.744, 2.576, 9.579], [2.357, 2.89, 5.259], [8.588, 9.826, 9.534], [9.37, 7.699, 11.73], [6.804, 4.389, 5.971], [1.341, 2.807, 11.066], [1.598, 4.3, 7.268], [5.01, 8.681, 11.531], [5.981, 8.136, 6.008], [6.732, 0.248, 11.32], [1.528, 5.65, 5.058], [5.243, 10.254, 11.099], [9.491, 1.085, 6.178], [6.219, 4.092, 8.992], [8.904, 10.156, 5.726], [3.611, 9.394, 7.504], [0.962, 7.053, 5.739], [6.643, 5.055, 12.419], [0.416, 8.442, 9.166], [8.747, 7.408, 10.198], [1.178, 0.139, 9.642], [5.521, 3.6, 10.404], [8.248, 10.312, 11.03], [4.129, 7.6, 10.59], [8.875, 8.168, 7.452], [4.966, 9.235, 8.395], [0.256, 5.11, 7.771], [4.517, 6.098, 11.099], [0.018, 5.128, 10.88], [3.306, 9.262, 5.905], [1.289, 9.148, 10.489], [4.963, 10.414, 9.503], [8.444, 2.309, 5.958], [2.551, 6.666, 24.88], [0.815, 8.177, 19.061], [2.547, 1.416, 24.883], [2.584, 8.117, 20.815], [6.048, 9.106, 24.939], [9.454, 2.958, 21.348], [4.296, 1.456, 22.929], [6.208, 5.518, 21.133], [9.549, 5.294, 23.409], [4.299, 2.709, 24.513], [0.8, 7.958, 24.511], [5.389, 7.477, 17.125], [7.798, 7.958, 24.511], [4.016, 10.274, 19.521], [0.84, 6.965, 20.792], [2.481, 5.603, 21.231], [7.798, 1.458, 22.928], [0.799, 2.708, 24.512], [0.907, 1.49, 20.861], [2.549, 9.106, 24.943], [7.826, 0.367, 19.393], [0.8, 4.18, 23.123], [0.795, 1.457, 22.927], [2.549, 3.857, 24.941], [9.548, 6.662, 24.881], [7.796, 6.708, 22.926], [3.696, 1.207, 16.649], [3.212, 10.19, 15.393], [6.047, 6.665, 24.881], [9.549, 3.854, 24.934], [4.244, 5.008, 19.552], [2.551, 0.044, 23.414], [9.623, 9.549, 19.473], [6.048, 1.416, 24.883], [6.049, 5.295, 23.41], [3.848, 7.698, 18.818], [9.559, 5.509, 21.347], [6.279, 4.461, 19.209], [6.243, 9.579, 19.52], [7.798, 9.431, 23.123], [6.049, 0.045, 23.413], [9.549, 9.102, 24.934], [6.049, 3.856, 24.938], [7.654, 1.739, 20.805], [4.297, 6.706, 22.924], [9.642, 0.336, 21.155], [2.123, 5.497, 14.049], [3.552, 2.438, 18.948], [5.897, 2.77, 20.462], [4.298, 4.179, 23.124], [4.298, 7.957, 24.511], [7.93, 8.377, 19.254], [0.595, 5.356, 19.458], [7.799, 2.709, 24.512], [7.806, 6.952, 20.73], [4.141, 1.529, 20.746], [4.299, 9.429, 23.124], [5.94, 8.032, 20.811], [2.401, 4.156, 19.598], [4.293, 6.732, 20.675], [9.55, 0.044, 23.411], [0.803, 9.431, 23.124], [2.549, 5.294, 23.411], [7.798, 4.181, 23.122], [6.001, 0.376, 21.236], [8.282, 5.461, 19.339], [5.745, 9.299, 17.669], [6.172, 6.296, 18.396], [2.489, 2.86, 21.13], [9.549, 1.412, 24.884], [0.798, 6.705, 22.926], [0.465, 2.943, 19.357], [2.589, 9.332, 17.259], [1.237, 3.388, 14.468], [9.976, 4.658, 14.126], [8.211, 3.019, 13.21], [4.612, 7.004, 13.618], [0.011, 1.745, 15.446], [9.09, 0.736, 16.086], [8.3, 9.07, 12.131], [2.526, 0.939, 13.952], [8.214, 4.982, 13.584], [9.591, 4.15, 19.958], [3.774, 2.988, 17.013], [2.546, 9.151, 19.04], [8.438, 6.861, 13.062], [3.149, 6.862, 14.546], [8.228, 10.219, 14.881], [2.35, 4.053, 17.497], [3.359, 3.383, 15.275], [5.399, 3.657, 17.421], [2.301, 8.453, 14.59], [6.686, 8.646, 13.938], [8.123, 3.141, 19.266], [4.917, 9.579, 14.843], [1.164, 0.06, 19.385], [9.635, 10.176, 17.457], [7.444, 5.036, 15.078], [2.533, 0.392, 21.416], [7.956, 1.847, 16.711], [3.75, 6.601, 16.217], [9.622, 8.05, 21.003]]}, "structure_after_r2SCAN": {"cell_angstrom": [10.5, 10.5, 30.0], "elements": "O O O O Si O O Si O O O Si O O Si O O Si O O O O O O O O O O Si O Si O Si O O Si O Si O O O O Si O Si O O Si O O Si Si Si O O Si O O O O O Si Si O Si Si O Si Si Si O O O O O O O O O O Hf Hf Hf Hf Hf O Hf O O Hf Hf O O O O O O O O Hf O O O Hf Hf O Hf O O Hf Hf O Hf O O Hf O O O O O O Hf O O Hf Hf Hf O O Hf Hf Hf O Hf O O O O O O O O O O Ce O O O O W O O W W W W O W O O O O O Ce O O O O O O O O O", "tags": "010000101011000010001100101101100111011101101010101010001111111000110110212121212221211122121222221122121221111222212111122112112111222211111221111111111111111111111111111111", "positions_angstrom": [[1.927, 1.31, 7.453], [6.846, 7.821, 15.546], [3.949, 4.829, 5.682], [0.362, 1.265, 5.332], [1.901, 1.433, 5.821], [4.692, 8.739, 5.198], [6.695, 5.507, 9.69], [2.369, 4.428, 5.812], [0.3, 2.442, 12.35], [0.579, 6.617, 7.256], [10.405, 6.426, 11.787], [5.764, 5.138, 11.002], [9.398, 4.539, 7.033], [5.057, 4.369, 7.883], [8.849, 8.543, 5.878], [2.846, 0.21, 5.306], [0.082, 8.846, 11.627], [0.757, 1.27, 8.57], [10.086, 7.746, 5.157], [2.122, 8.178, 5.677], [8.916, 1.309, 11.231], [9.229, 4.112, 11.212], [7.41, 8.107, 5.245], [7.438, 3.297, 8.259], [4.481, 0.628, 12.23], [5.612, 6.641, 6.492], [4.854, 7.821, 9.165], [2.563, 8.025, 10.475], [5.364, 5.053, 6.452], [1.388, 4.417, 11.328], [2.873, 0.808, 12.339], [6.166, 9.104, 7.316], [8.04, 3.655, 6.781], [2.69, 2.174, 11.466], [10.512, 5.288, 9.313], [9.31, 8.444, 9.006], [9.86, 1.13, 7.765], [9.186, 2.672, 12.012], [2.168, 10.042, 11.755], [0.724, 2.6, 9.56], [2.357, 2.89, 5.259], [8.571, 9.861, 9.512], [9.357, 7.729, 11.7], [6.804, 4.389, 5.971], [1.316, 2.822, 11.042], [1.598, 4.3, 7.268], [5.018, 8.711, 11.522], [5.981, 8.136, 6.008], [6.709, 0.266, 11.336], [1.528, 5.65, 5.058], [5.219, 10.284, 11.084], [9.491, 1.085, 6.178], [6.218, 4.092, 8.981], [8.904, 10.156, 5.726], [3.611, 9.394, 7.504], [0.962, 7.053, 5.739], [6.564, 5.073, 12.4], [0.403, 8.472, 9.187], [8.728, 7.44, 10.177], [1.158, 0.166, 9.668], [5.494, 3.603, 10.389], [8.226, 10.368, 10.99], [4.113, 7.63, 10.592], [8.875, 8.168, 7.452], [4.966, 9.235, 8.395], [0.256, 5.11, 7.771], [4.466, 6.115, 11.09], [-0.01, 5.152, 10.88], [3.306, 9.262, 5.905], [1.275, 9.188, 10.509], [4.952, 10.433, 9.494], [8.444, 2.309, 5.958], [2.366, 7.347, 24.581], [0.644, 8.811, 18.83], [2.362, 2.098, 24.584], [2.391, 8.795, 20.61], [5.864, 9.787, 24.64], [9.304, 3.622, 21.049], [4.111, 2.137, 22.63], [5.99, 6.163, 20.889], [9.365, 5.976, 23.11], [4.114, 3.39, 24.214], [0.615, 8.639, 24.211], [5.354, 8.091, 16.867], [7.613, 8.64, 24.211], [3.885, 10.917, 19.297], [0.642, 7.571, 20.49], [2.3, 6.254, 20.882], [7.613, 2.14, 22.629], [0.614, 3.389, 24.212], [0.706, 2.158, 20.559], [2.365, 9.788, 24.643], [7.649, 1.018, 19.108], [0.616, 4.861, 22.823], [0.61, 2.139, 22.628], [2.364, 4.539, 24.641], [9.363, 7.344, 24.582], [7.611, 7.39, 22.627], [3.958, 1.684, 16.408], [3.303, 10.519, 15.386], [5.862, 7.346, 24.581], [9.364, 4.535, 24.635], [4.056, 5.58, 19.242], [2.366, 0.726, 23.115], [9.434, 10.176, 19.223], [5.864, 2.097, 24.584], [5.864, 5.976, 23.11], [3.605, 8.356, 18.586], [9.421, 6.148, 21.023], [6.107, 5.087, 18.954], [6.06, 10.24, 19.283], [7.614, 10.113, 22.824], [5.864, 0.726, 23.114], [9.365, 9.784, 24.635], [5.865, 4.538, 24.638], [7.498, 2.387, 20.512], [4.112, 7.387, 22.624], [9.431, 1.009, 20.883], [1.943, 5.898, 14.141], [3.452, 3.012, 18.629], [5.731, 3.445, 20.203], [4.114, 4.861, 22.824], [4.114, 8.638, 24.212], [7.725, 9.035, 18.976], [0.419, 5.984, 19.101], [7.614, 3.39, 24.212], [7.57, 7.607, 20.409], [3.981, 2.178, 20.468], [4.114, 10.111, 22.825], [5.745, 8.714, 20.592], [2.223, 4.771, 19.205], [4.157, 7.336, 20.35], [9.366, 0.726, 23.112], [0.618, 10.112, 22.825], [2.364, 5.976, 23.111], [7.614, 4.862, 22.822], [5.837, 1.064, 20.96], [8.09, 6.099, 19.04], [5.548, 9.914, 17.448], [5.919, 7.062, 18.43], [2.307, 3.515, 20.755], [9.364, 2.094, 24.584], [0.613, 7.387, 22.627], [0.261, 3.564, 19.026], [2.374, 10.017, 17.118], [1.223, 3.752, 14.351], [9.924, 4.815, 14.024], [8.208, 3.07, 13.231], [4.532, 7.164, 13.578], [-0.091, 2.114, 15.226], [8.938, 1.124, 15.763], [8.307, 9.123, 12.085], [2.551, 1.138, 13.912], [8.116, 5.051, 13.515], [9.418, 4.794, 19.642], [3.788, 3.456, 16.746], [2.364, 9.796, 18.926], [8.373, 6.919, 12.998], [3.091, 7.206, 14.552], [8.126, 10.513, 14.581], [2.226, 4.438, 17.088], [3.36, 3.739, 14.97], [5.343, 4.282, 17.148], [2.3, 8.818, 14.558], [6.724, 8.792, 13.814], [7.953, 3.769, 18.969], [4.894, 9.477, 14.989], [0.92, 0.714, 19.124], [9.437, 10.625, 17.174], [7.392, 5.154, 15.027], [2.342, 1.048, 21.103], [7.761, 2.219, 16.322], [3.728, 6.969, 16.217], [9.411, 8.678, 20.712]]}, "run_times": ["melt and quench of 2 cells with the learned potential PET-MAD, 64 runs (174 atoms): 2,205 to 5,605 s each on 4 vCPUs (AMD EPYC, Intel Xeon).", "r²SCAN relaxation, 128 runs (174 atoms): 479 to 16,549 s each on 16 vCPUs (AMD EPYC, Intel Xeon).", "HSE06 single point, 4 runs (174 atoms): 662 to 1,140 s each on 16 vCPUs (AMD EPYC, Intel Xeon)."]}